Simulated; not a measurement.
{"formula": "GaSb", "space_group": "F-43m", "property": "a dopant's or impurity's charge states, levels and formation energy", "of": {"defect": "H on Sb's site"}, "series": ["Guests on Sb's site in GaSb (F-43m)", "H on Sb's site in different crystals"], "results": {"r²SCAN+rVV10": {"method": {"name": "r²SCAN+rVV10 supercell at one k-point, searched from several starting structures in PBEsol, corrected for its size, and set against HSE06's band edges, with the energies of the states that are stable or nearly so from a larger supercell of 128 atoms at four k-points", "program": "VASP 6.6.1 for the supercells and the alignment of the band edges, and our DFT code for the host's permittivities, gap in HSE06 and competing phases, with our own scripts for the search, the relaxations and the size correction", "known_error": "As it's run here, against 16 measured levels of s and p elements on a site (12 in Si or Ge), this method was 0.09 eV off on average, or 7% of the gap (34% at worst), where guessing mid-gap is 31% off. That passed our mark. It gave no value for 2 more. The tests of the method as it's run here weren't blind: the calculation, and our rules for which values count, were refined after results on those cases had been seen, though nothing was fitted to them. Formation energies were checked only for 8 interstitial 3d metals in Si, and were 0.43 eV (16%) from measured ones on average, and mostly too low.", "formation_energies": "They are VASP's, all raised by 0.05 eV, which is our DFT code's difference from it on single points at a charge of −2, each with its own elements. That is because VASP's PAW files here are lighter."}, "values": {"host_band_gap_in_HSE06_eV": 0.88, "stable_charges": [2, 0, -2], "further_charges_may_be_stable": true, "transition_levels": [{"charges": "+2/0", "above_valence_band_eV": 0.07, "below_conduction_band_eV": 0.81}, {"charges": "0/-2", "above_valence_band_eV": 0.37, "below_conduction_band_eV": 0.51}], "formation_energy_with_fermi_level_at_valence_band_top_eV": {"+2": 3.08, "0": 3.23, "-1": 3.8, "-2": 3.97, "-3": 5.49, "-4": 6.28}, "formation_energy_with_fermi_level_in_mid_gap_eV": 3.09, "growth_for_these_energies": {"favours_the_defect": "most", "chemical_potentials_from_elements_at_0_K_eV": {"H": -0.71, "Sb": -0.42}, "in_equilibrium_with": ["elemental Ga", "H₂ gas at 1000 K and 1 bar"]}}, "bader_charges": {"method": "Bader's partition of r²SCAN+rVV10's density in our DFT code, on VASP's structures and spins, in units of e. They are usually much smaller than formal charges.", "by_the_cell's_charge": {"+2": {"guest": -0.38, "atom_that_it_replaces": -0.37, "nearest_neighbours": [{"element": "Ga", "count": 1, "mean_charge": 0.6, "in_the_perfect_crystal": 0.37}]}, "0": {"guest": -0.35, "atom_that_it_replaces": -0.37, "nearest_neighbours": [{"element": "Ga", "count": 1, "mean_charge": 0.5, "in_the_perfect_crystal": 0.37}]}, "−2": {"guest": -0.44, "atom_that_it_replaces": -0.37, "nearest_neighbours": [{"element": "Ga", "count": 2, "mean_charge": 0.4, "in_the_perfect_crystal": 0.37}]}}}, "second_code": {"method": "Our DFT code repeated the stable states in r²SCAN+rVV10 as single points on VASP's structures and spins, with its own PAW files and its own energies of the elements. It then searched each for a lower electronic state, with the spin free and the atoms held. The structures, the band edges, any change in a larger supercell and any hydrogen-like estimate are taken from the first calculation, so those aren't checked.", "levels_above_valence_band": {"(+2/0)": {"VASP_eV": 0.07, "dft_eV": 0.11, "difference_as_percent_of_the_gap": 3.8}, "(0/−2)": {"VASP_eV": 0.37, "dft_eV": 0.38, "difference_as_percent_of_the_gap": 0.9}}, "formation_energy_from_the_elements_in_mid_gap": {"VASP_eV": 2.74, "dft_eV": 2.79, "difference_as_percent": 1.8}, "search_by_charge": {"+2": "It found no state more than 0.05 eV lower.", "0": "It found no state more than 0.05 eV lower.", "−2": "It found no state more than 0.05 eV lower."}}}, "HSE06": {"method": {"name": "HSE06 supercell at one k-point, with the atoms relaxed from where r²SCAN+rVV10 left them after a search in PBEsol, and also from where the other hybrid did, and corrected for its size, with r²SCAN+rVV10's changes of energy in a larger supercell of 128 atoms at four k-points", "program": "Our DFT code, after the semilocal runs in VASP 6.6.1, with our own scripts for the search, the relaxations and the size correction", "known_error": "As it's run here, against 18 measured levels of s and p elements on a site (13 in Si or Ge), this method was 0.08 eV off on average, or 9% of the gap (36% at worst), and mostly too high, where guessing mid-gap is 32% off. That passed our mark. The tests of the method as it's run here weren't blind: the calculation, and our rules for which values count, were refined after results on those cases had been seen, though nothing was fitted to them."}, "values": {"host_band_gap_eV": 0.88, "stable_charges": [2, 0, -2], "further_charges_may_be_stable": true, "transition_levels": [{"charges": "+2/0", "above_valence_band_eV": 0.16, "below_conduction_band_eV": 0.72}, {"charges": "0/-2", "above_valence_band_eV": 0.38, "below_conduction_band_eV": 0.5}]}}, "DD-RSH-CAM": {"method": {"name": "DD-RSH-CAM supercell at one k-point, with the atoms relaxed from where r²SCAN+rVV10 left them after a search in PBEsol, and also from where the other hybrid did, and corrected for its size, with r²SCAN+rVV10's changes of energy in a larger supercell of 128 atoms at four k-points", "program": "Our DFT code, after the semilocal runs in VASP 6.6.1, with our own scripts for the search, the relaxations and the size correction", "known_error": "As it's run here, against 16 measured levels of s and p elements on a site (13 in Si or Ge), this method was 0.10 eV off on average, or 10% of the gap (42% at worst), and mostly too high, where guessing mid-gap is 31% off. That passed our mark. It gave no value for 2 more. The tests of the method as it's run here weren't blind: the calculation, and our rules for which values count, were refined after results on those cases had been seen, though nothing was fitted to them."}, "values": {"host_band_gap_eV": 1.01, "stable_charges": [2, 0, -2], "further_charges_may_be_stable": true, "transition_levels": [{"charges": "+2/0", "above_valence_band_eV": 0.05, "below_conduction_band_eV": 0.96}, {"charges": "0/-2", "above_valence_band_eV": 0.39, "below_conduction_band_eV": 0.62}]}}}, "formation_energy_from_the_elements_in_mid_gap": {"about": "The guest comes from its element at 0 K, and any atom that it replaces returns to its own, so no compound limits their chemical potentials. The Fermi level is in the middle of HSE06's gap, and each method has its own lowest charge there. The elements have r²SCAN's structures and magnetic orders in each method, but for weak moments and moves worth under 0.05 eV, and any change that r²SCAN found in a larger supercell is added in each. Unless it's noted otherwise, the r²SCAN and rev-vdW-DF2 values are VASP's, shifted by our DFT code's difference from it on single points in r²SCAN. The HSE06 value comes from the same code and supercells as its levels, with no dispersion forces. The rev-vdW-DF2 value comes from single points in VASP on r²SCAN's structures and spins, at each charge within 0.5 eV of the lowest in r²SCAN. HSE06's and rev-vdW-DF2's formation energies haven't been checked against measurements.", "r²SCAN+rVV10": {"program": "VASP, shifted towards our DFT code", "charge": -2, "energy_eV": 2.79}, "HSE06": {"program": "our DFT code", "charge": -2, "energy_eV": 2.81, "by_charge_with_fermi_level_at_valence_band_top_eV": {"+2": 2.61, "0": 2.92, "−2": 3.69}}, "rev-vdW-DF2": {"program": "VASP, shifted towards our DFT code", "charge": -2, "energy_eV": 2.02}, "agreement": {"on_the_sign": "they agree", "spread_eV": 0.79, "spread_as_percent_of_the_mean_size": 31}}, "explaining_quantities": {"about": "These are for the first supercell, and the charges that came out stable, except those whose energy is only an estimate. Each functional relaxes from the last one's structure, and stops once it's predicted to gain under 8 meV more (16 in r²SCAN, after its first step), so distances may be a few hundredths of an Å off its own minimum, or still the last one's. One k-point can split bonds that should be equal, by as much as 6% for a soft centre in a narrow gap, and so a splitting of that size doesn't show a real distortion. A guest's move off its site may be false too. Orbitals are Kohn–Sham ones at the supercell's one k-point, which misses the band edges, and count from that functional's own valence-band top with no correction for the cell's charge, so they aren't transition levels. The nearest atoms needn't all be bonded.", "host_band_edges_on_r²SCAN+rVV10's_structure_with_the_mean_potentials_aligned": {"r²SCAN+rVV10": {"valence_band_top_eV": 0.0, "conduction_band_bottom_eV": 0.5}, "HSE06": {"valence_band_top_eV": -0.2, "conduction_band_bottom_eV": 0.67}}, "host_static_permittivity_in_r²SCAN_principal_values": [16.3, 16.3, 16.3], "r²SCAN+rVV10": {"moments_and_shares": "within VASP's atomic spheres", "nearest_atoms_of_the_replaced_atom_Å": {"Ga": [2.64, 2.64, 2.64, 2.64]}, "by_charge": {"+2": {"nearest_atoms_Å": {"Ga": [1.56, 3.32], "Sb": [3.51, 3.53]}, "guest_off_its_site_Å": 0.96, "largest_move_of_a_host_atom_Å": 0.49, "the_cell's_moment_μB": 0, "highest_filled_orbital": {"eV": -0.33, "percent_on_the_guest": 0}, "lowest_empty_orbital": {"eV": 0.6, "percent_on_the_guest": 3}}, "0": {"nearest_atoms_Å": {"Ga": [1.65, 3.51]}, "largest_move_of_a_host_atom_Å": 0.65, "the_cell's_moment_μB": 0, "highest_filled_orbital": {"eV": -0.29, "percent_on_the_guest": 0}, "lowest_empty_orbital": {"eV": 0.64, "percent_on_the_guest": 1}}, "-2": {"nearest_atoms_Å": {"Ga": [1.66, 1.8, 3.26, 3.32]}, "guest_off_its_site_Å": 1.18, "largest_move_of_a_host_atom_Å": 2.46, "the_cell's_moment_μB": 0, "highest_filled_orbital": {"eV": -0.15, "percent_on_the_guest": 0}, "lowest_empty_orbital": {"eV": 0.87, "percent_on_the_guest": 0}}}}, "HSE06": {"moments_and_shares": "Hirshfeld's and Voronoi's, in our DFT code", "nearest_atoms_of_the_replaced_atom_Å": {"Ga": [2.64, 2.64, 2.64, 2.64]}, "by_charge": {"+2": {"nearest_atoms_Å": {"Ga": [1.6, 3.4], "Sb": [3.55, 3.56]}, "guest_off_its_site_Å": 0.92, "largest_move_of_a_host_atom_Å": 0.52, "the_cell's_moment_μB": 0, "highest_filled_orbital": {"eV": -0.39, "percent_on_the_guest": 0}, "lowest_empty_orbital": {"eV": 1.08, "percent_on_the_guest": 7}}, "0": {"nearest_atoms_Å": {"Ga": [1.6, 2.32], "Sb": [3.5]}, "largest_move_of_a_host_atom_Å": 0.74, "the_cell's_moment_μB": 0, "highest_filled_orbital": {"eV": -0.33, "percent_on_the_guest": 1}, "lowest_empty_orbital": {"eV": 1.08, "percent_on_the_guest": 6}}, "-2": {"nearest_atoms_Å": {"Ga": [1.66, 1.72], "Sb": [3.34, 3.37]}, "guest_off_its_site_Å": 1.26, "largest_move_of_a_host_atom_Å": 2.86, "the_cell's_moment_μB": 0, "highest_filled_orbital": {"eV": -0.16, "percent_on_the_guest": 1}, "lowest_empty_orbital": {"eV": 1.43, "percent_on_the_guest": 6}}}}, "DD-RSH-CAM": {"moments_and_shares": "Hirshfeld's and Voronoi's, in our DFT code", "nearest_atoms_of_the_replaced_atom_Å": {"Ga": [2.64, 2.64, 2.64, 2.64]}, "by_charge": {"+2": {"nearest_atoms_Å": {"Ga": [1.62, 3.3, 3.53, 3.58]}, "guest_off_its_site_Å": 0.87, "largest_move_of_a_host_atom_Å": 0.48, "the_cell's_moment_μB": 0, "highest_filled_orbital": {"eV": -0.36, "percent_on_the_guest": 0}, "lowest_empty_orbital": {"eV": 0.97, "percent_on_the_guest": 7}}, "0": {"nearest_atoms_Å": {"Ga": [1.61, 3.35, 3.39]}, "largest_move_of_a_host_atom_Å": 0.81, "the_cell's_moment_μB": 0, "highest_filled_orbital": {"eV": -0.3, "percent_on_the_guest": 1}, "lowest_empty_orbital": {"eV": 0.92, "percent_on_the_guest": 6}}, "-2": {"nearest_atoms_Å": {"Ga": [1.66, 1.77, 3.27, 3.35]}, "guest_off_its_site_Å": 1.19, "largest_move_of_a_host_atom_Å": 2.48, "the_cell's_moment_μB": 0, "highest_filled_orbital": {"eV": -0.15, "percent_on_the_guest": 1}, "lowest_empty_orbital": {"eV": 1.21, "percent_on_the_guest": 5}}}}}, "structure": {"host": {"relaxed_in": "r²SCAN+rVV10", "relaxed_by": "our DFT code", "cell": {"a": 6.105}, "sites": [["Ga", "4a", 0, 0, 0], ["Sb", "4c", 0.25, 0.25, 0.25]], "starting_structure": "a calculated one from the Materials Project"}, "defect_in_r²SCAN+rVV10": {"supercell_vectors_Å": [[9.157, 0.0, -9.157], [0.0, 9.157, -9.157], [9.157, 9.157, 0.0]], "the_16_nearest_atoms_from_the_guest_by_charge_Å": {"+2": [["Ga", 0.92, 0.82, -0.95], ["Ga", -2.24, 1.1, 2.19], ["Sb", 2.54, 2.38, 0.43], ["Sb", -0.48, 2.37, -2.57], ["Ga", 1.31, -2.46, 2.26], ["Sb", 2.49, -0.66, -2.53], ["Ga", -2.32, -2.47, -1.36], ["Sb", -0.42, 2.4, 3.51], ["Sb", -3.57, 2.39, 0.37], ["Sb", 2.58, -0.58, 3.53], ["Sb", -3.59, -0.59, -2.64], ["Ga", 1.08, 3.94, 1.96], ["Ga", -2.0, 3.93, -1.11], ["Sb", 2.57, -3.77, 0.4], ["Sb", -0.46, -3.76, -2.63], ["Ga", 4.11, 0.9, 1.95]], "0": [["Ga", -1.08, -0.61, -1.08], ["Ga", 1.43, -0.28, 1.46], ["Ga", -1.32, 2.56, 1.98], ["Ga", 1.97, 2.57, -1.33], ["Sb", 0.29, -2.18, -2.73], ["Sb", -2.74, -2.17, 0.3], ["Sb", 3.23, -2.06, 0.31], ["Sb", 0.29, -2.07, 3.25], ["Sb", -2.68, 0.8, -2.68], ["Ga", 1.86, -3.7, -1.24], ["Ga", -1.25, -3.71, 1.87], ["Sb", 3.34, 0.85, -2.76], ["Sb", -2.77, 0.85, 3.36], ["Sb", 3.26, 0.73, 3.27], ["Ga", 1.79, -0.67, -4.29], ["Ga", -4.29, -0.67, 1.8]], "-2": [["Ga", 1.04, -1.02, 0.8], ["Ga", -0.94, 0.98, -1.17], ["Ga", -2.16, -0.83, -2.29], ["Ga", 0.88, 2.28, -2.25], ["Sb", -0.59, -2.46, 2.25], ["Sb", 2.48, 0.65, 2.23], ["Sb", 2.52, -2.56, -0.79], ["Sb", -0.78, 3.43, 1.93], ["Sb", -3.45, 0.7, 2.07], ["Ga", 0.85, 2.23, 3.64], ["Ga", -2.21, -0.92, 3.74], ["Sb", -3.67, -2.41, -0.82], ["Sb", 2.39, 0.64, -3.79], ["Ga", -2.1, -3.97, 0.66], ["Sb", 2.52, 3.74, -0.82], ["Ga", 4.02, 2.13, 0.66]]}}}, "notes": {"on all the methods": ["Charges from +2 to −4 were calculated, in a supercell of 54 atoms whose images lie 12.9 Å apart. There, at one mean-value k-point, away from Γ, VASP relaxed 115 defect structures with PBEsol, and then, with r²SCAN+rVV10, the best at each charge that the defect held. A relaxation stops, often at its first step in the second functional, once it is predicted to gain under 4 meV more in the first or 8 meV in the second (16 after its first step), and that gain is counted. One that runs out of steps may have up to 50 meV left. The size correction (after Kumagai and Oba) uses a static permittivity of 16.3. Across a direct gap of only 0.53 eV that permittivity may be too large, and so the correction too small. Of the structures in PBEsol, 72 began from random distortions, at charges of +2, 0, −1, −2, −3 and −4, and seven of these came to no usable end. Where PBEsol left other forms near the best there, the lowest few were relaxed in r²SCAN+rVV10 too. Last, eleven in PBEsol began from the best structure of a nearby charge. That stage, with its finds carried to nearby charges, lowered the first supercell's own state by 0.40 eV at −2. Since the first supercell's size can decide between close structures, two more of them, at charges of +2 and 0, were relaxed in r²SCAN+rVV10 in a larger one too. No clearly lower state came of that.", "That near the valence-band top, and at so high a charge, (+2/0) may not lie in the gap at all, given the error of the correction for the cell's size.", "Only the nearest neighbours are listed, so longer bonds may be left out.", "Every value leaves out spin–orbit coupling, which in r²SCAN+rVV10 narrows the host's gap by 0.22 eV (42%).", "The host was relaxed with its symmetry kept. On a coarser k-mesh that both codes took, VASP's gap with the supercell's PAW files differs from our DFT code's in HSE06 by +0.007 eV (+0.8%), and in DD-RSH-CAM by +0.060 eV (+5.9%). The conduction-band bottom is set by our DFT code's gap, so depths below it from VASP's cells would change by as much against VASP's own.", "DD-RSH-CAM's share of exact exchange comes from the electronic permittivity in r²SCAN, and wasn't made self-consistent. Fitted to the screening in the random-phase approximation on r²SCAN's bands, its inverse range is 1.16 Å⁻¹.", "The search can still miss a lower structure. In 91 settled defects of a random sample, twelve further random starting structures at each charge that they held lowered the least energy at some Fermi level by over 0.1 eV in 11, in r²SCAN's first supercell. The median of those falls was 0.4 eV (17% of the gap), and the largest 1.9 eV. Counting unstable charges too, 27 of 424 states fell by over 0.1 eV. This record's values include no such further random structures.", "At a charge of −2, the stage with random starts replaced the search's earlier state, for a gain of under 0.5 eV. That earlier state didn't go on to any larger supercell or hybrid, where it could be the lower. ", "To scale any error here, 0.1 eV is 11% of this crystal's gap in HSE06. The tests and other runs of ours that the methods' notes cite mostly used earlier builds of the programs."], "on r²SCAN+rVV10": ["Aligned by the mean electrostatic potential, HSE06's valence-band top lies 0.20 eV below r²SCAN+rVV10's, and its conduction-band bottom 0.18 eV above r²SCAN+rVV10's, whose gap is 0.50 eV with the supercell's settings. Unless it is said below, a deep level stays put while those edges move, so its depth changes by that edge's shift.", "With r²SCAN+rVV10, VASP also relaxed the states that are stable or nearly so in a larger supercell, of 128 atoms whose images lie 17.3 Å apart, and corrected them likewise. That changed their energies by −0.01 eV at +2, +0.34 eV at 0, +0.24 eV at −1 and +0.35 eV at −2. In that cell they and the perfect crystal were last relaxed with four k-points in place of one, which by itself changed their energies by up to 0.18 eV. The results include those changes, while the structures and the relaxation that follows a capture are the first cell's. Any other charge takes the change of the nearest one that was repeated. Counting from the valence-band top, the first cell alone gave (0/−2) at 0.36 eV. A still larger cell might move (+2/0) and the formation energy by up to as much again, either way.", "The level (+2/0) takes more than one electron at once, and there the charge +1 lies at most 0.07 eV higher (which is what a free hole adds to the charge of 0), so the size of any negative U isn't known. The level (0/−2) takes more than one electron at once (negative U), and there the charge −1 lies 0.20 eV higher.", "At a charge of +2, it has 1 Ga at 1.56 Å, where Sb had 4 Ga at 2.64 Å (of which 3 Ga are now 3.32 to 3.65 Å away), and lies 1.0 Å off the site. At a charge of −2, it has 2 Ga at 1.66 to 1.80 Å, where Sb had 4 Ga at 2.64 Å (of which 2 Ga are now 3.26 to 3.32 Å away), and lies 1.2 Å off the site, and one Ga atom has moved 2.5 Å towards the defect's site.", "At a charge of −4 it or the atoms near it can rearrange, but the best such structure that was found misses being stable by 0.56 eV where it comes nearest: it has 3 Ga at 1.60 to 2.54 Å, where Sb had 4 Ga at 2.64 Å (of which 1 Ga is now 2.84 Å away), and lies 1.3 Å off the site, and 3 Ga atoms have moved 0.9 Å towards the defect's site.", "At a charge of −1 the defect can capture a hole from the valence-band top, which frees 0.57 eV. The atoms then move, by 6.7 amu^½ Å in mass-weighted distance, and give 0.29 eV to phonons, so the emission peaks at 0.28 eV. By the forces that set off that motion, the phonons' mean energy is 20 meV, and so the Huang–Rhys factor is 14. That makes the band 0.18 eV wide at half its height in the cold, and 0.29 eV at 300 K. The two states' parabolas cross 0.07 eV up, which is the classical barrier to capture without light. Any error in HSE06's gap passes into these energies. This capture is at the level (0/−1), 0.57 eV above the valence-band top and 0.31 eV below the conduction-band bottom. That isn't among the levels above, since the state at a charge of −1 misses being stable by 0.20 eV where it comes nearest. In that state, with one unpaired electron and 46% of the atoms' spin on three Ga, it has 2 Ga at 1.60 to 2.07 Å, where Sb had 4 Ga at 2.64 Å (of which 2 Ga are now 3.11 to 3.16 Å away), and lies 1.1 Å off the site, and one Ga atom has moved 0.8 Å towards the defect's site. Stiff modes rule the phonons' mean energy, so the Huang–Rhys factor is a lower bound. By these energies so much of what the capture frees goes to phonons that it would hardly give light, so its peak and width are only for information. In our tests of an earlier version of this method in GaN, emission peaks were 0.15 to 0.9 eV too low, or 4 to 26% of its gap.", "H₂ is taken as no richer than at 1000 K and 1 bar, and all else is at 0 K.", "At a charge of −3, where it isn't stable, the last carriers may be the band's own, which only so small a cell holds near the defect. The size correction reaches 2.2 eV in the first supercell, so the energy at a charge of −4 is less sure. The level (+2/0) lies inside r²SCAN's own valence band, and would leave the gap if it moved with that edge to HSE06's.", "The chemical potentials rest on energies at 0 K in r²SCAN+rVV10, by our DFT code, of the elements, the host and any competing phases, each relaxed within its symmetry and searched for lower magnetic states in small cells. Those phases were picked from lists of known and predicted crystals by earlier calculations and learned potentials' estimates, so one may have been missed. Unmeasured cells that seem to be only the host with a little of the guest weren't counted."], "on HSE06": ["Our DFT code then relaxed the perfect cell and eight of the defect's structures in HSE06, on the same lattice but without dispersion forces. The perfect cell's atoms hardly moved. The valence-band top is the perfect cell's highest level, moved by HSE06's step from its k-point to the true top, and the gap of 0.9 eV is HSE06's by our DFT code.", "At each structure's end our DFT code searched for a lower electronic state, with the net spin free. The atoms were held in that search, so it can miss a state that is lower only once they have moved. For the states that count it found none more than 0.03 eV lower.", "At a charge of 0 the defect was also relaxed from the structure and spin that it has in DD-RSH-CAM, which gave no clearly lower state that it holds tightly. At a charge of −2 the defect was also relaxed from the structure and spin that it has in DD-RSH-CAM, which gave no clearly lower state that it holds tightly.", "With r²SCAN+rVV10, VASP also relaxed the states that are stable or nearly so in a larger supercell, of 128 atoms whose images lie 17.3 Å apart, and corrected them likewise. That changed their energies by −0.01 eV at +2, +0.34 eV at 0, +0.24 eV at −1 and +0.35 eV at −2. In that cell they and the perfect crystal were last relaxed with four k-points in place of one, which by itself changed their energies by up to 0.18 eV. HSE06 wasn't run in that cell, and its energies at those charges are given the same changes. A still larger cell might move a level by up to as much again, either way. Any other charge takes the change of the nearest one that was repeated.", "As the Fermi level rises through the gap, the defect's charge goes from +2 to 0, then −2. (+2/0) lies 0.16 eV above the valence-band top and 0.72 eV below the conduction-band bottom. It takes more than one electron at once, and there the charge +1 lies at most 0.16 eV higher (which is what a free hole adds to the charge of 0), so the size of any negative U isn't known. (0/−2) lies 0.38 eV above the valence-band top and 0.50 eV below the conduction-band bottom. It takes more than one electron at once (negative U), and there the charge −1 lies 0.27 eV higher.", "Counting from the valence-band top, the study from r²SCAN+rVV10's energies, in the same gap, has (+2/0) at 0.07 eV; (0/−2) at 0.37 eV.", "At a charge of +2, it has 1 Ga at 1.60 Å, where Sb had 4 Ga at 2.64 Å (of which 3 Ga are now 3.40 to 3.64 Å away), and lies 0.9 Å off the site. At a charge of −2, it has 2 Ga at 1.66 to 1.72 Å, where Sb had 4 Ga at 2.64 Å (of which 2 Ga are now 3.40 Å away), and lies 1.3 Å off the site, and one Ga atom has moved 2.9 Å towards the defect's site.", "At a charge of −4 it can rearrange, but the best such structure that was found misses being stable by 0.58 eV where it comes nearest: it has 4 Ga at 1.58 to 2.81 Å, where Sb had 4 Ga at 2.64 Å, and lies 1.3 Å off the site, and 3 Ga atoms have moved 0.8 to 0.9 Å towards the defect's site.", "The defect's own relaxation in HSE06 gained 0.02 eV at +2, 0.05 eV at 0, 0.03 eV at −1, 0.07 eV at −2, 0.03 eV at −3 and 0.01 eV at −4.", "The following capture's numbers are only for information, and aren't settled, since one of its two states isn't counted as stable. At a charge of −1 the defect can capture a hole from the valence-band top, which frees 0.65 eV. The atoms then move, by 7.2 amu^½ Å in mass-weighted distance, and give 0.34 eV to phonons, so the emission peaks at 0.31 eV. By the forces that set off that motion, the phonons' mean energy is 15 meV, and so the Huang–Rhys factor is 23. That makes the band 0.17 eV wide at half its height in the cold, and 0.32 eV at 300 K. The two states' parabolas cross 0.07 eV up, which is the classical barrier to capture without light. Any error in HSE06's gap passes into these energies. This capture is at the level (0/−1), 0.65 eV above the valence-band top and 0.23 eV below the conduction-band bottom. That isn't among the levels above, since the state at a charge of −1 misses being stable by 0.27 eV where it comes nearest. In that state, with one unpaired electron and 43% of the atoms' spin on three Ga, it has 2 Ga at 1.61 to 2.18 Å, where Sb had 4 Ga at 2.64 Å (of which 2 Ga are now 3.12 to 3.17 Å away), and lies 1.1 Å off the site, and one Ga atom has moved 0.7 Å towards the defect's site."], "on DD-RSH-CAM": ["Our DFT code then relaxed the perfect cell and eight of the defect's structures in DD-RSH-CAM, on the same lattice but without dispersion forces. The perfect cell's atoms hardly moved. The valence-band top is the perfect cell's highest level, moved by DD-RSH-CAM's step from its k-point to the true top, and the gap of 1.0 eV is DD-RSH-CAM's by our DFT code. DD-RSH-CAM's share of exact exchange falls from 100% at short range to 7% at long range, which is the inverse of the crystal's electronic permittivity, and is half way between at 0.4 Å.", "At each structure's end our DFT code searched for a lower electronic state, with the net spin free. The atoms were held in that search, so it can miss a state that is lower only once they have moved. For the states that count it found none more than 0.03 eV lower.", "At a charge of 0 the defect was also relaxed from the structure and spin that it has in HSE06, which gave no clearly lower state that it holds tightly. At a charge of −2 the defect was also relaxed from the structure and spin that it has in HSE06, which gave no clearly lower state that it holds tightly.", "With r²SCAN+rVV10, VASP also relaxed the states that are stable or nearly so in a larger supercell, of 128 atoms whose images lie 17.3 Å apart, and corrected them likewise. That changed their energies by −0.01 eV at +2, +0.34 eV at 0, +0.24 eV at −1 and +0.35 eV at −2. In that cell they and the perfect crystal were last relaxed with four k-points in place of one, which by itself changed their energies by up to 0.18 eV. DD-RSH-CAM wasn't run in that cell, and its energies at those charges are given the same changes. A still larger cell might move a level by up to as much again, either way. Any other charge takes the change of the nearest one that was repeated.", "As the Fermi level rises through the gap, the defect's charge goes from +2 to 0, then −2. (+2/0) lies 0.05 eV above the valence-band top and 0.96 eV below the conduction-band bottom. It takes more than one electron at once, and there the charge +1 lies at most 0.05 eV higher (which is what a free hole adds to the charge of 0), so the size of any negative U isn't known. (0/−2) lies 0.39 eV above the valence-band top and 0.62 eV below the conduction-band bottom. It takes more than one electron at once (negative U), and there the charge −1 lies 0.14 eV higher.", "Counting from the valence-band top, the study from r²SCAN+rVV10's energies, in HSE06's gap of 0.9 eV, has (+2/0) at 0.07 eV; (0/−2) at 0.37 eV. That puts (+2/0) 0.80 eV and (0/−2) 0.51 eV below HSE06's conduction-band bottom.", "At a charge of +2, it has 1 Ga at 1.62 Å, where Sb had 4 Ga at 2.64 Å (of which 3 Ga are now 3.30 to 3.58 Å away), and lies 0.9 Å off the site. At a charge of −2, it has 2 Ga at 1.66 to 1.77 Å, where Sb had 4 Ga at 2.64 Å (of which 2 Ga are now 3.27 to 3.35 Å away), and lies 1.2 Å off the site, and one Ga atom has moved 2.5 Å towards the defect's site.", "At a charge of −4 it can rearrange, but the best such structure that was found misses being stable by 0.08 eV where it comes nearest: it has 4 Ga at 1.60 to 2.78 Å, where Sb had 4 Ga at 2.64 Å, and lies 1.2 Å off the site, and 3 Ga atoms have moved 0.9 Å towards the defect's site.", "The defect's own relaxation in DD-RSH-CAM gained 0.02 eV at +2, 0.05 eV at 0, 0.02 eV at −1, 0.03 eV at −2, 0.02 eV at −3 and 0.02 eV at −4.", "The following capture's numbers are only for information, and aren't settled, since one of its two states isn't counted as stable. At a charge of −1 the defect can capture a hole from the valence-band top, which frees 0.53 eV. The atoms then move, by 6.5 amu^½ Å in mass-weighted distance, and give 0.28 eV to phonons, so the emission peaks at 0.25 eV. By the forces that set off that motion, the phonons' mean energy is 15 meV, and so the Huang–Rhys factor is 18. That makes the band 0.16 eV wide at half its height in the cold, and 0.29 eV at 300 K. The two states' parabolas cross 0.05 eV up, which is the classical barrier to capture without light. Any error in DD-RSH-CAM's gap passes into these energies. This capture is at the level (0/−1), 0.53 eV above the valence-band top and 0.49 eV below the conduction-band bottom. That isn't among the levels above, since the state at a charge of −1 misses being stable by 0.14 eV where it comes nearest. In that state, with one unpaired electron and 40% of the atoms' spin on three Ga, it has 2 Ga at 1.63 to 2.10 Å, where Sb had 4 Ga at 2.64 Å (of which 2 Ga are now 3.05 to 3.10 Å away), and lies 1.1 Å off the site, and one Ga atom has moved 0.8 Å towards the defect's site."]}, "run_times": ["HSE06 single point, with a search for lower states, in our DFT code, 2 runs (54 atoms): 220 to 432 s each on 8 vCPUs (AMD EPYC).", "HSE06 relaxation, with a search for lower states, in our DFT code, 9 runs (54 atoms): 311 to 1,555 s each on 8 vCPUs (AMD EPYC, Intel Xeon).", "HSE06 band edges of the host in our DFT code (2 atoms): 21 s on 16 vCPUs (AMD EPYC).", "DD-RSH-CAM single point, with a search for lower states, in our DFT code, 2 runs (54 atoms): 224 to 1,035 s each on 8 vCPUs (AMD EPYC, Intel Xeon).", "DD-RSH-CAM relaxation, with a search for lower states, in our DFT code, 9 runs (54 atoms): 381 to 2,194 s each on 8 vCPUs (AMD EPYC, Intel Xeon).", "DD-RSH-CAM band edges of the host in our DFT code (2 atoms): 24 s on 16 vCPUs (AMD EPYC).", "HSE06 single point of a reference in our DFT code, 2 runs (2 atoms): 5 to 39 s each on 8 vCPUs (AMD EPYC).", "r²SCAN+rVV10 single point, with a search for lower states, in our DFT code, 4 runs (54 atoms): 71 to 139 s each on 8 vCPUs (AMD EPYC).", "r²SCAN+rVV10 single point of a reference in our DFT code, 2 runs (2 atoms): 4 s each on 8 vCPUs (AMD EPYC)."]}